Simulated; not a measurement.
{"formula": "Ba3V2O8", "space_group": "R-3m", "property": "surface energy and band edges", "of": {"face": "(0 1 -1 2)", "termination": "O, with Ba at 0.20 Å beneath it as cut"}, "method": {"name": "r²SCAN on a slab, with HSE06 for the band edges that are marked so", "program": "dft", "known_error": "In our tests on ten faces, ionisation energies were on average 0.4 eV off in HSE06 and 0.8 in r²SCAN, and up to 1.1 and 1.7 too low (MgO), and seven faces' affinities 0.3 and 0.4 eV off on average, and up to 0.9 and 1.2; the surface energy is untested."}, "notes": ["The band edges are the crystal's own, and leave out the face's states in the gap.", "The cut breaks 26.4 Ba–O (2.62 to 3.34 Å) bonds per nm², for the two new faces together.", "The slab is bare and stoichiometric. A learned potential (PET-OMat) chose its cut and starting positions, from which r²SCAN relaxed it, with its middle held. A reconstruction may have been missed.", "The remaining notes are on the crystal's structure and ground state.", "In our tests on thirteen oxides of pentavalent V, the gap in r²SCAN was from 13% narrower than the measured one to 30% wider, and more often wider."], "values": {"surface_energy_J_per_m2": 0.72, "ionisation_energy_eV": 6.08, "electron_affinity_eV": 1.89, "ionisation_energy_hse06_eV": 6.81, "electron_affinity_hse06_eV": 1.43, "gap_at_face_eV": 3.6, "filled_surface_states_above_valence_top_eV": 0.59, "tensile_surface_stress_averaged_over_directions_N_per_m": 1.0, "outer_atoms_move_out_from_slab_middle_A": {"O": 0.18}}, "structure": {"cell": {"a": 5.79, "c": 21.345}, "sites": [["Ba", "3a", 0, 0, 0], ["Ba", "6c", 0, 0, 0.2051], ["V", "6c", 0, 0, 0.4072], ["O", "6c", 0, 0, 0.3277], ["O", "18h", 0.161, 0.839, 0.5657]], "relaxed_in": "r²SCAN", "starting_structure": "a measured one from the Crystallography Open Database", "slab": {"atoms": 65, "thickness_A": 22.7, "surface_cell": {"a": 5.79, "b": 7.86, "gamma": 90.0}}}, "ground_state": {"method": "r²SCAN", "program": "dft", "energy_above_hull_meV_per_atom": 0, "magnetic_order": "none"}, "run_times": {"this_property": ["The learned potential PET-OMat, first guess at the structure, which DFT may not use (13 atoms): 12 s on 4 vCPUs (Intel Xeon).", "The learned potential PET-OMat, screening and relaxations of candidate slabs, 3 runs (at most 128 atoms): from 2.5 min (1 face) to 8.9 min (14 faces) on 16 vCPUs (Intel Xeon), summing to 15 min.", "r²SCAN relaxation in a fixed cell (26 atoms, 9 k-points, cell with vacuum, 3 steps): 56 s on 4 vCPUs (Intel Xeon).", "r²SCAN relaxation in a fixed cell, 5 runs (cell with vacuum): from 21 s (39 atoms, 9 k-points, 3 steps) to 11 min (130 atoms, 6 k-points, 6 steps) on 16 vCPUs, summing to 35 min.", "r²SCAN single point, 6 runs: from 4 s (13 atoms, 4×4×4 k-mesh) to 29 s (39 atoms, 16 k-points, cell with vacuum) on 4 vCPUs (AMD EPYC), summing to 87 s.", "r²SCAN single point, 6 runs (cell with vacuum): from 13 s (39 atoms, 6 k-points) to 2.3 min (65 atoms, 12 k-points) on 16 vCPUs (AMD EPYC), summing to 8.2 min.", "r²SCAN single point with band energies, 3 runs (cell with vacuum): from 30 s (39 atoms, 16 k-points, bands at 12 k-points) to 16 min (130 atoms, 6 k-points, bands at 17 k-points) on 16 vCPUs (AMD EPYC), summing to 21 min.", "r²SCAN single point with band energies, 2 runs (13 atoms, bands at 1 k-point): 8 s (25 k-points) and 8 s (36 k-points) on 4 vCPUs (AMD EPYC).", "HSE06 single point with band energies (13 atoms, 25 k-points, bands at 3 k-points): 45 s on 16 vCPUs (AMD EPYC).", "HSE06 single point, 2 runs (cell with vacuum): 54 s (26 atoms, 9 k-points) and 5.9 min (39 atoms, 6 k-points) on 16 vCPUs (AMD EPYC).", "HSE06 single point (78 atoms, 4 k-points, cell with vacuum): 20 min on 32 vCPUs (AMD EPYC).", "Together these used 34 vCPU-hours.", "These runs were for 3 cuts of its faces together."]}}